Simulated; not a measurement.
{"formula": "Rb2NaLiSe2", "space_group": "Ibam", "property": "electric field gradients and quadrupole couplings", "method": {"name": "r²SCAN+rVV10", "program": "dft", "known_error": "In our tests on 74 crystals, 83 quadrupole couplings of various elements lay typically 10% from the measured ones, and within 25% four times in five, though small ones can be far off."}, "notes": ["The gradients are for atoms at rest. Vzz is the tensor's principal value of largest size. A coupling is the size of eQVzz/h, for the isotope's tabulated quadrupole moment Q (Stone, IAEA, INDC(NDS)-0833, 2021).", "The remaining notes are on the crystal's structure and ground state.", "The gap in r²SCAN+rVV10 is typically 20 to 30% too narrow, by our tests."], "caution": "Some of these results are doubtful; see the notes after them.", "structure": {"cell": {"a": 6.714, "b": 15.108, "c": 6.67}, "sites": [["Rb", "8j", 0.2515, 0.328, 0], ["Na", "4a", 0, 0, 0.25], ["Li", "4b", 0.5, 0, 0.25], ["Se", "8j", 0.23, 0.5973, 0]], "relaxed_in": "r²SCAN+rVV10", "starting_structure": "a calculated one from the Alexandria database"}, "values": {"sites": {"Rb": {"Vzz_1e21_V_per_m2": 1.81, "asymmetry": 0.5, "isotope": "87Rb", "quadrupole_coupling_size_MHz": 5.86, "highest_NQR_line_MHz": 3.05}, "Na": {"Vzz_1e21_V_per_m2": 0.63, "asymmetry": 0.75, "Vzz_axis": "along b", "isotope": "23Na", "quadrupole_coupling_size_MHz": 1.59, "highest_NQR_line_MHz": 0.866}, "Li": {"Vzz_1e21_V_per_m2": -0.04, "asymmetry": 0.86, "isotope": "7Li", "quadrupole_coupling_size_MHz": 0.038, "highest_NQR_line_MHz": 0.021}, "Se": {"Vzz_1e21_V_per_m2": 1.95, "asymmetry": 0.34}}}, "ground_state": {"method": "r²SCAN+rVV10", "program": "dft", "energy_above_hull_meV_per_atom": 10, "magnetic_order": "none"}, "notes_on_the_results": {"notes": ["Where the asymmetry is near 1, Vzz's sign and axis say little."]}, "run_times": {"this_property": ["r²SCAN+rVV10 single point with electric field gradients (12 atoms, 120 k-points): 26 s on 4 vCPUs (Intel Xeon)."]}}